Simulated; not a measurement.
{"formula": "Ho2Fe3Si5", "space_group": "P4/mnc", "property": "magnetic ground state among collinear orders", "method": {"name": "r²SCAN", "program": "our DFT code", "known_error": "On metals of V to Ni other than oxides and halides in our tests, it told rightly whether a magnet has a net moment or is an antiferromagnet in 82 of 96, made strong magnets' net moments 14% too large on average, and gave moments to 13 of 22 that have no magnetic order. Its competing phases and elements may have used any of our builds. Put on one zero, their energies agreed within 0.13 meV per atom in nine of ten, but about one magnetic run in fifty ended in another state."}, "notes": ["The moments are spins alone, and a site's is that within a sphere whose radius is about 0.4 of its atom's shortest bond.", "A label such as Fe1 counts that element's sites, in the structure's order.", "Ho is calculated as trivalent, with its 4f electrons held in the core, so their moment and levels are left out. Its PAW file is pslibrary's, regenerated with an added f projector that was set by agreement with VASP.", "Plain r²SCAN's moments in the antiferromagnetic metals that we tested were about right where the measured ones are large, but 1 to 2 μB too high where those are about 2 μB or less. Plain r²SCAN also gives moments, small or large, to many metals that have no magnetic order."], "caution": "Some of these results are doubtful; see the notes after them.", "structure": {"cell": {"a": 10.29, "c": 5.451}, "sites": [["Ho", "8h", 0.0689, 0.2372, 0], ["Fe", "4d", 0, 0.5, 0.25], ["Fe", "8h", 0.3544, 0.6237, 0], ["Si", "4e", 0, 0, 0.2703], ["Si", "8g", 0.1774, 0.6774, 0.25], ["Si", "8h", 0.1788, 0.4793, 0]], "relaxed_in": "r²SCAN", "starting_structure": "a calculated one from the Materials Project"}, "values": {"magnetic_order_without_4f_moments": "antiferromagnetic", "kind_of_order_is_decided_in_this_method": false, "net_moment_without_4f_moments_μB_per_formula_unit": 0.0, "site_moments_without_4f_moments_μB": {"Fe1": [0.19, -0.19], "Fe2": [0.85, -0.85]}, "list_of_orders": [{"order": "spins opposed in all of the Fe1–Fe1 pairs at 2.73 Å, half of the Fe2–Fe2 pairs at 2.78 Å, all at 3.93 Å and half of the Fe1–Fe2 pairs at 4.09 Å", "energy_meV_per_magnetic_atom": -8.7}, {"order": "the ground state's order (spins opposed in none of the Fe1–Fe1 pairs at 2.73 Å, all of the Fe2–Fe2 pairs at 2.78 Å, none at 3.93 Å and none of the Fe1–Fe2 pairs at 4.09 Å)", "energy_meV_per_magnetic_atom": -7.9}, {"order": "spins opposed in half of the Fe2–Fe2 pairs at 2.78 Å and all at 3.93 Å (0.8 μB on only 2/3 of the Fe)", "energy_meV_per_magnetic_atom": -7.1}, {"order": "parallel spins", "energy_meV_per_magnetic_atom": 0}]}, "ground_state": {"method": "r²SCAN", "program": "our DFT code", "energy_above_hull_meV_per_atom": 0}, "notes_on_the_results": {"notes": ["By their coarse meshes of k-points, the list's energies can be several meV off.", "The magnetic order is undecided, since the lowest states are too close to rank with confidence. One of them has a net moment of 0.4 μB per formula unit, and the values are for another. Spins are opposed in all of the Fe2–Fe2 pairs at 2.78 Å and in none at 3.93 Å. The spins form alternating (111) layers, 1.1 Å apart.", "This is the lowest state found from 53 collinear starts. The list's distances and energies, per magnetic atom, are from rougher runs with fewer k-points, on the structure relaxed from parallel spins. With the two compared states relaxed and with the full k-points, this state lies 8.7 meV per magnetic atom below parallel spins. The order that is lowest in the list ends 0.5 meV per magnetic atom above this one. The list leaves out further states, from −5.4 up. The atoms that count as magnetic here are 2/3 of the Fe."]}}